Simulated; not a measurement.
{"guest": "O", "face": "Ti₅Si₃(0001)", "about": "O on the face and between the atoms under it. That bears on whether it gathers at the face of a growing film of Ti5Si3, or is buried in it. The face was cut from the crystal with a = 7.44, c = 5.10 Å, with Si and Ti outermost. In r²SCAN+rVV10 a thinner clean slab has a lower magnetic state, which isn't used.", "coverage": "5 O atoms in the cell, or 10.4 on each nm². One goes under the face while the others stay on their sites.", "method": "Plane-wave PAW DFT in VASP 6.6.1, with its usual datasets at 450 eV. rev-vdW-DF2 made the structures, from the proposals of the learned potential PET-MAD. RPBE, BEEF-vdW and r²SCAN+rVV10 are single points on those, with all lengths scaled to each one's own lattice. The face is an ideal one, in a small cell with no other defect, and energies are electronic unless they say otherwise. The slab is Ti28Si18, 12.8 Å thick with its lowest 16 atoms held, in a cell of 0.48 nm² by 26.3 Å. Its k-mesh is 3×3 for structures and 5×5 for energies, which are extrapolated from a Gaussian smearing of 0.2 eV, and have a dipole correction. The slab's runs have no spin, and each state was tested for a magnet from one start in rev-vdW-DF2. Against rev-vdW-DF2's, lengths are +1.1% in RPBE, +0.2% in BEEF-vdW, +0.0% in r²SCAN+rVV10. A depth is measured from the surface that a ball of radius 4 Å traces as it rolls over the film's nuclei. An atom is on the face where that is negative, shallow down to 2.15 Å, and deep from there to 4.3 Å.", "search": "PET-MAD relaxed 64 layers on the lone atom's sites, and DFT 4 of them. The layer is the lowest whose atoms all stay apart and on the face. The atom that goes under is PET-MAD's most weakly bound, among those whose removal moves no other by over 0.9 Å, if there are any. PET-MAD relaxed 480 starts of that atom, on the face and under it, and found 61 minima that leave the other atoms on their sites. DFT relaxed the lowest few of each zone. A zone's state is the lowest that ended there. Any structure in which whole planes of the film had slid was set aside, even if lower, since these values are for the unfaulted film. PET-MAD then tried 96 bands between near minima, and 48 pushes of the atom. A top is the highest saddle that DFT converged on the lowest route that was found between two states, and was followed down on both sides. A route may begin at any site on the face whose depth is less than −0.8 Å, since moves along the face are taken to be easier. A lower state or route may exist, and a hop this near the face needn't have the bulk's barrier.", "known_errors": ["Our check against measurements, mostly quoted ones, had only lone atoms in pure metals, with no halogen and only two on a lattice site. It added the interstitials' zero-point energies. For the deepest H's energy against the enthalpy of solution in the bulk, in 14 cases (H), rev-vdW-DF2 was off by a mean 0.11 eV (24% of their mean size), and by 21% in the changes between them, which met our mark. The first figure is 42% in RPBE, 52% in BEEF-vdW and 23% in r²SCAN+rVV10. For the face's state against the deepest, beside the enthalpy of segregation, in 15 cases (C, S, Si and H), rev-vdW-DF2 was off by a mean 0.29 eV (23% of their mean size), and by 56% in the changes between them, which missed our mark. The first figure is 25% in RPBE, 25% in BEEF-vdW and 30% in r²SCAN+rVV10. Those on a lattice site were off by 0.70 eV (50%) and 0.75 eV (79%), against measurements that we had marked beforehand as weak.", "For the barriers against measured ones, most of which are of diffusion in the bulk and were set beside the inner hop's, in 15 cases (C, H, N and O), rev-vdW-DF2 was off by a mean 0.24 eV (18% of their mean size), and by 34% in the changes between them, which missed our mark. The first figure is 17% in RPBE, 19% in BEEF-vdW and 19% in r²SCAN+rVV10.", "In random samples, the differences between a case's states and tops moved by a mean 0.01 eV (1% of their mean size) and at most 0.10 eV, in 174 cases, with two more k-points each way in rev-vdW-DF2. Lone atoms' formation energies then moved by a mean 0.01 eV (1% of their mean size) and at most 0.14 eV, in 171 cases. The Bader charges' grid wasn't tested.", "Our DFT code, a second code with its own datasets, differed on the energies between states and tops by a mean 0.02 eV (1% of their mean size) and at most 0.14 eV, in 122 cases, and in r²SCAN+rVV10 by a mean 0.02 eV (1% of their mean size) and at most 0.15 eV, in 122 cases. It didn't repeat the formation energies.", "On lattice sites, a larger slab moved those differences in rev-vdW-DF2 by a mean 0.11 eV (13% of their mean size) and at most 0.53 eV, in 18 cases, and the formation energies by a mean 0.09 eV (5% of their mean size) and at most 0.59 eV, in 20 cases.", "Between the atoms, a larger slab moved those differences in rev-vdW-DF2 by a mean 0.08 eV (4% of their mean size) and at most 0.37 eV, in 9 cases, and the formation energies by a mean 0.05 eV (4% of their mean size) and at most 0.20 eV, in 9 cases.", "With three times the starts, on the same potential, 1 of 119 states and 1 of 15 tops were new or over 0.05 eV lower."], "states": {"on the face": {"mean_formation_energy_eV": {"from": "H2O less H2, in the gas", "rev-vdW-DF2": -1.71, "RPBE": -1.27, "BEEF-vdW": -1.54, "r²SCAN+rVV10": -1.78, "range": "0.51 eV, 32% of their mean size", "signs": "agree"}, "in_rev-vdW-DF2": {"depth_Å": -1.14, "height_over_the_clean_face's_outermost_atoms_Å": 0.6, "nearest_neighbours_Å": {"Si": [1.69], "Ti": [1.99, 2.02]}, "nearest_other_guest_Å": 2.35, "bader_charge_e": -1.36, "largest_move_of_a_film_atom_Å": 0.37, "strain_energy_of_the_film_without_its_guests_on_the_structures_mesh_eV": 0.92, "wavenumbers_cm-1": "425 475 626", "it_and_its_neighbours_Å": "O 0.00 0.00 0.60; Si 1.13 1.17 0.14; Ti 0.20 -0.86 -1.18; Ti -1.59 1.17 0.17; O -2.58 2.71 0.93; O 0.00 2.35 0.60; O 2.54 1.17 1.01; O -2.58 -0.37 0.93"}}, "shallow": {"energy_over_that_on_the_face_eV": {"rev-vdW-DF2": -1.88, "RPBE": -1.44, "BEEF-vdW": -1.66, "r²SCAN+rVV10": -1.85, "range": "0.44 eV, 26% of their mean size", "signs": "agree"}, "in_rev-vdW-DF2": {"depth_Å": 0.85, "height_over_the_clean_face's_outermost_atoms_Å": -1.37, "nearest_neighbours_Å": {"Ti": [2.1, 2.12, 2.14, 2.17, 2.17, 2.2]}, "nearest_other_guest_Å": 2.85, "bader_charge_e": -1.38, "largest_move_of_a_film_atom_Å": 0.29, "strain_energy_of_the_film_without_its_guests_on_the_structures_mesh_eV": 0.71, "wavenumbers_cm-1": "382 414 453", "it_and_its_neighbours_Å": "O 0.00 0.00 -1.37; Ti -0.86 1.50 -0.18; Ti -0.80 -1.55 -0.17; Ti 0.87 -1.53 -2.60; Ti 1.75 0.01 -0.09; Ti 0.86 1.58 -2.59; Ti -1.85 0.01 -2.56; O 0.80 1.54 0.93; O 3.33 0.98 0.55; O -1.63 0.02 0.97; O 0.83 -1.41 0.96"}}, "deep": {"energy_over_that_on_the_face_eV": {"rev-vdW-DF2": -2.3, "RPBE": -1.84, "BEEF-vdW": -2.07, "r²SCAN+rVV10": -2.26, "range": "0.46 eV, 22% of their mean size", "signs": "agree"}, "in_rev-vdW-DF2": {"depth_Å": 3.31, "height_over_the_clean_face's_outermost_atoms_Å": -3.86, "nearest_neighbours_Å": {"Ti": [2.16, 2.17, 2.17, 2.18, 2.19, 2.19]}, "nearest_other_guest_Å": 4.95, "bader_charge_e": -1.37, "largest_move_of_a_film_atom_Å": 0.27, "strain_energy_of_the_film_without_its_guests_on_the_structures_mesh_eV": 0.69, "wavenumbers_cm-1": "380 399 402", "it_and_its_neighbours_Å": "O 0.00 0.00 -3.86; Ti -1.78 -0.01 -2.64; Ti 0.90 1.54 -2.63; Ti 0.91 -1.55 -2.64; Ti -0.89 1.54 -5.12; Ti -0.89 -1.56 -5.11; Ti 1.79 -0.01 -5.11; O 0.86 1.46 0.90; O 3.48 0.94 0.54; O -1.49 -0.02 0.86; O 0.89 -1.38 0.92"}}}, "barriers": {"rates": "By transition-state theory for one atom, at kT/h over the highest in free energy of the top and the two states, with no tunnelling or count of equivalent paths. Only that atom vibrates, harmonically and as in rev-vdW-DF2, with modes under 50 cm⁻¹ raised to that. At a top it has the two modes across its own motion.", "°C": [200, 300, 400], "from the face to the shallow state": {"route": "PET-MAD's route has 7 saddles, of which DFT tried the highest 4. DFT tried the tops of 2 routes.", "inward": {"barrier_eV": {"rev-vdW-DF2": 0.75, "RPBE": 0.64, "BEEF-vdW": 0.7, "r²SCAN+rVV10": 0.75, "range": "0.11 eV, 15% of their mean size"}, "rev-vdW-DF2_zero_point_change_to_the_top_eV": -0.02, "rev-vdW-DF2_prefactor_at_300_°C_per_s": "7.1e+12", "log10_rate_constant_per_s": {"rev-vdW-DF2": [5.0, 6.4, 7.4], "RPBE": [6.2, 7.4, 8.2], "BEEF-vdW": [5.6, 6.9, 7.8], "r²SCAN+rVV10": [5.0, 6.4, 7.4], "range": [1.2, 1.0, 0.8]}}, "outward": {"barrier_eV": {"rev-vdW-DF2": 2.63, "RPBE": 2.08, "BEEF-vdW": 2.36, "r²SCAN+rVV10": 2.6, "range": "0.55 eV, 23% of their mean size"}, "rev-vdW-DF2_zero_point_change_to_the_top_eV": 0.0, "rev-vdW-DF2_prefactor_at_300_°C_per_s": "5.3e+12", "log10_rate_constant_per_s": {"rev-vdW-DF2": [-15.3, -10.4, -6.9], "RPBE": [-9.4, -5.6, -2.8], "BEEF-vdW": [-12.4, -8.0, -4.9], "r²SCAN+rVV10": [-14.9, -10.1, -6.7], "range": [5.9, 4.8, 4.1]}}, "top_in_rev-vdW-DF2": {"depth_Å": -0.34, "height_over_the_clean_face's_outermost_atoms_Å": -0.08, "nearest_neighbours_Å": {"Si": [1.71], "Ti": [1.88, 1.93]}, "nearest_other_guest_Å": 2.35, "bader_charge_e": -1.39, "largest_move_of_a_film_atom_Å": 0.78, "strain_energy_of_the_film_without_its_guests_on_the_structures_mesh_eV": 2.4, "wavenumbers_cm-1": "497 764", "it_and_its_neighbours_Å": "O 0.00 0.00 -0.08; Si -0.10 1.56 0.60; Ti -0.93 -1.16 -1.22; Ti 1.88 -0.44 -0.01; O -0.02 -3.81 1.00; O -1.32 1.29 1.70; O 1.48 1.35 1.15; O 3.58 -0.35 1.03"}, "minima_on_its_two_sides_in_rev-vdW-DF2": {"outer": {"is": "with a further guest on another site", "depth_Å": -0.93, "eV_against_the_top_on_the_structures_mesh": -0.38}, "inner": {"is": "with a further guest on another site", "depth_Å": 0.67, "eV_against_the_top_on_the_structures_mesh": -0.64}}}, "from the shallow state to the deep state": {"route": "PET-MAD's route has 1 saddle.", "inward": {"barrier_eV": {"rev-vdW-DF2": 2.27, "RPBE": 2.07, "BEEF-vdW": 2.25, "r²SCAN+rVV10": 2.46, "range": "0.39 eV, 17% of their mean size"}, "rev-vdW-DF2_zero_point_change_to_the_top_eV": -0.01, "rev-vdW-DF2_prefactor_at_300_°C_per_s": "6.2e+12", "log10_rate_constant_per_s": {"rev-vdW-DF2": [-11.2, -7.0, -4.1], "RPBE": [-9.2, -5.3, -2.6], "BEEF-vdW": [-11.0, -6.9, -3.9], "r²SCAN+rVV10": [-13.3, -8.7, -5.5], "range": [4.1, 3.4, 2.9]}}, "outward": {"barrier_eV": {"rev-vdW-DF2": 2.69, "RPBE": 2.48, "BEEF-vdW": 2.66, "r²SCAN+rVV10": 2.88, "range": "0.40 eV, 15% of their mean size"}, "rev-vdW-DF2_zero_point_change_to_the_top_eV": -0.01, "rev-vdW-DF2_prefactor_at_300_°C_per_s": "5.7e+12", "log10_rate_constant_per_s": {"rev-vdW-DF2": [-15.9, -10.9, -7.3], "RPBE": [-13.6, -9.0, -5.7], "BEEF-vdW": [-15.5, -10.6, -7.1], "r²SCAN+rVV10": [-17.9, -12.5, -8.8], "range": [4.3, 3.5, 3.1]}}, "top_in_rev-vdW-DF2": {"depth_Å": 2.1, "height_over_the_clean_face's_outermost_atoms_Å": -2.63, "nearest_neighbours_Å": {"Ti": [1.88, 1.88, 2.02]}, "nearest_other_guest_Å": 3.84, "bader_charge_e": -1.27, "largest_move_of_a_film_atom_Å": 0.54, "strain_energy_of_the_film_without_its_guests_on_the_structures_mesh_eV": 1.69, "wavenumbers_cm-1": "414 650", "it_and_its_neighbours_Å": "O 0.00 0.00 -2.63; Ti 1.26 -1.40 -2.62; Ti -1.84 0.38 -2.54; Ti 1.01 1.73 -2.36; O 1.14 1.99 1.09; O -3.71 1.40 0.64; O -1.27 0.41 0.97; O 1.08 -0.99 0.94"}, "minima_on_its_two_sides_in_rev-vdW-DF2": {"outer": {"is": "shallow", "depth_Å": 0.85, "eV_against_the_top_on_the_structures_mesh": -2.26}, "inner": {"is": "deep", "depth_Å": 3.32, "eV_against_the_top_on_the_structures_mesh": -2.71}}}}, "doubts": ["Some of these results are doubtful; see the notes after them."], "notes_on_the_results": {"doubts": ["The state on the face isn't the lowest that was found. A structure with one of the layer's guests under the face lies 1.90 eV lower, in rev-vdW-DF2 on the structures' mesh, and such structures weren't sought for themselves."]}, "run_times": ["rev-vdW-DF2 single points on a crystal at several volumes in VASP (16 atoms): 1,258 s on 16 vCPUs (Intel Xeon).", "RPBE single points on a crystal at several volumes in VASP (16 atoms): 595 s on 16 vCPUs (AMD EPYC).", "BEEF-vdW single points on a crystal at several volumes in VASP (16 atoms): 1,285 s on 16 vCPUs (Intel Xeon).", "r²SCAN+rVV10 single points on a crystal at several volumes in VASP (16 atoms): 1,272 s on 16 vCPUs (Intel Xeon).", "a search with the learned potential PET-MAD, 9 runs (46 to 51 atoms): 5 to 3,581 s each on 16 vCPUs (AMD EPYC, Intel Xeon).", "rev-vdW-DF2 relaxation of a slab in VASP, with the learned potential PET-MAD choosing the steps, 11 runs (46 to 51 atoms): 838 to 1,009 s each on 16 vCPUs (AMD EPYC, Intel Xeon).", "rev-vdW-DF2 single point on a slab in VASP, with Bader's charges by critic2, 8 runs (46 to 51 atoms): 632 to 1,152 s each on 16 vCPUs (AMD EPYC, Intel Xeon).", "RPBE, BEEF-vdW and r²SCAN+rVV10 single points on a slab in VASP, 6 runs (46 to 51 atoms): 3,816 to 5,987 s each on 16 vCPUs (AMD EPYC, Intel Xeon).", "rev-vdW-DF2 test for spin in VASP (46 atoms): 6,282 s on 16 vCPUs (Intel Xeon).", "rev-vdW-DF2 test for spin, force constants of a guest, and single point without it in VASP, 5 runs (51 atoms): 2,025 to 3,332 s each on 16 vCPUs (AMD EPYC, Intel Xeon).", "rev-vdW-DF2 search for a saddle in VASP, with the learned potential PET-MAD choosing the steps, 6 runs (51 atoms): 1,318 to 2,094 s each on 16 vCPUs (AMD EPYC, Intel Xeon).", "rev-vdW-DF2 relaxations from a saddle's two sides in VASP, with the learned potential PET-MAD choosing the steps, 2 runs (51 atoms): 2,429 to 2,963 s each on 16 vCPUs (AMD EPYC, Intel Xeon).", "rev-vdW-DF2 relaxation of a molecule, and its single points in four functionals, in VASP, 2 runs (2 to 3 atoms): 132 to 209 s each on 16 vCPUs (AMD EPYC)."]}